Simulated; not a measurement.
{"property": "charge levels of a point defect", "host": "germanium", "formula": "Ge", "space_group": "Fd-3m", "defect": "Bi on a site of Ge", "symbol": "Bi_Ge", "method": "The defects' values and the gaps are calculated by DFT, and not measured. The main ones are the hybrid HSE06's, with r²SCAN's beside them where those were obtained. The program is the DFT code, a plane-wave PAW code, at 420 eV, with one mean-value k-point in each supercell. In every functional the cell is held at r²SCAN's lattice, and the host's sites and the distances between them are r²SCAN's. At each charge r²SCAN relaxed many starts in the small cell (sites, bonds made or broken, spins and random moves), and the best of those in the main cell. HSE06 then relaxed the best few at the charges that might be stable, with further starts where a carrier might settle on one atom. In the main cell the lowest states' energies add r²SCAN's change from that k-point to a 2×2×2 mesh. Charged cells have Kumagai and Oba's correction (Phys. Rev. B 89, 195205), by our own code, with the static permittivity. Band edges are the perfect crystal's in the same functional, a hybrid's from a coarse mesh plus r²SCAN's change to a fine one, and they aren't shifted to the measured gap. As a check of the size, r²SCAN's lowest structures were relaxed again in the large cell. There is no spin–orbit coupling, dispersion term or vibrational energy. Each run's spin is collinear and fixed. Open shells with no net spin were tried only on dangling bonds in a covalent crystal, or where some moments had turned over by themselves. Holes on separate anions were mostly tried only with parallel spins, so their net spin is undecided.", "known_error": "Against 60 measured levels of pairs, most of them in Si and none a deep one in an oxide, this method's HSE06 missed by 0.09 eV on average and by at most 0.42, so close levels or spins may be in the wrong order, and 14 of the 60 came out metastable or at or beyond a band's edge. Against 18 measured binding energies HSE06 missed by 0.21 eV on average and by at most 0.74, nearly always binding too strongly. Other functionals' values weren't checked against measurements. Levels in wide-gap oxides and nitrides are probably less sure, since they move with the share of exact exchange. The large cell moved about 95% of r²SCAN's levels and bindings by 0.09 eV or less, though it tends to move a layered host's further. Searching 61 defects again, with three times the random moves, found a lower state in HSE06 for 5 of them, by 0.2 to 0.5 eV, and at 7 of 183 stable charges.", "definitions": "Each charge has the lowest sites, shape and spin that were found for it, so a level may join states on unlike sites. Levels are thermodynamic. Stable charges, structures and unlabelled values are HSE06's. A level at or just beyond an edge is of a localised state, and may lie inside the real gap, above all where HSE06's is too narrow. Another functional's values are for the same charges, from its own valence band, and may lie outside its own gap. They're left out where no such state was obtained in it, or its lowest isn't counted. A state isn't counted if a carrier has over 30% of its weight spread on the far half of the atoms, so shallow, hydrogen-like levels are missing, and such a donor or acceptor shows as charged across the gap. Nor is one in which the host breaks down at an extreme charge, by joining its anions with more holes than the parts bring or by further atoms leaving their sites, though most that have a milder charge's shape do count, as do most pairs with v_O at +2. Such states weren't searched in full. A state's energy is its cell's less the perfect cell's, with its electrons exchanged at the valence band's top and no reservoir for its atoms. Its nearest atoms are in Å from its middle. An atom's moment is the spin in its share of the cell, which can be a neighbour's dangling bond's. A small v is a vacancy.", "notes_with_values_in_HSE06_unless_they_name_another_method": [], "band_gap_eV": {"HSE06": 0.75, "r2SCAN": 0.35}, "stable_charges_in_HSE06": [1], "charge_transition_levels": [], "states": [{"method": "HSE06, with r²SCAN's change to the finer mesh in its energy", "charge": 1, "stable_for_fermi_levels_eV": [0.0, 0.75], "net_spin_μB": 0, "structure": "One Bi lies on a 4-fold site of Ge, with 4 Ge at 2.69 Å.", "energy_eV": {"HSE06": -8103.606}, "of_which_Kumagai_Oba_correction_eV": 0.112, "nearest_atoms": ["Bi 0.00 0.00 0.00", "Ge 1.55 1.55 1.54", "Ge -1.54 1.56 -1.56", "Ge 1.55 -1.54 -1.55", "Ge -1.55 -1.55 1.55"]}, {"method": "HSE06, with r²SCAN's change to the finer mesh in its energy", "charge": -1, "stable_for_fermi_levels_eV": null, "net_spin_μB": 0, "structure": "One Ge lies between the sites, with 6 Ge at 2.44 to 3.10 Å. One Bi lies 0.45 Å from a 4-fold site of Ge, with 4 Ge at 2.72 to 3.30 Å. A 4-fold site of Ge is empty, 1.30 Å from the Ge and 2.00 Å from the Bi. Those two atoms are 3.30 Å apart.", "energy_eV": {"HSE06": -8101.642}, "of_which_Kumagai_Oba_correction_eV": 0.026}], "search": {"charges_tried": [-1, 0, 1, 2, 3], "r2SCAN_relaxations_in_the_small_cell": 202, "r2SCAN_relaxations_in_the_main_cell": 8, "HSE06_relaxations": 3}, "host_crystal": {"lattice": "relaxed in r²SCAN", "primitive_cell_Å": ["0.0000 2.8377 -2.8377", "-2.8373 -2.8377 0.0000", "0.0000 2.8377 2.8377"], "atoms_Å": ["Ge -2.1280 0.7094 -2.1283", "Ge -0.7093 2.1283 2.1283"], "static_permittivity_in_r2SCAN_xx_yy_zz": [17.6, 17.6, 17.6], "supercells": {"small": {"atoms": 64, "nearest_image_Å": 11.3}, "main": {"atoms": 216, "nearest_image_Å": 17.0, "matrix": [[3, 6, 3], [3, 0, 3], [3, 0, -3]], "k_point": [0.23, -0.23, -0.25]}, "large": {"atoms": 440, "nearest_image_Å": 23.7}}}, "run_times": ["search of many r²SCAN relaxations, four at a time, in the small cell, 5 runs (64 atoms): 542 to 1,657 s each on 16 vCPUs (AMD EPYC).", "r²SCAN relaxation, in the main cell: 79 s on 32 vCPUs (AMD EPYC).", "r²SCAN relaxation, in the main cell, 8 runs: 6 to 18 s each on one H100.", "HSE06 band edges, in the primitive cell (2 atoms): 10 s on 32 vCPUs (AMD EPYC).", "r²SCAN band edges, in the primitive cell, 2 runs (2 atoms): 6 to 20 s each on 32 vCPUs (AMD EPYC).", "HSE06 relaxation, in the main cell, 4 runs: 16 to 64 s each on one H100.", "r²SCAN single point, in the main cell on 2×2×2 k-points: 239 s on 32 vCPUs (AMD EPYC).", "r²SCAN single point, in the main cell on 2×2×2 k-points, 4 runs: 11 s each on one H100.", "r²SCAN single point, in the main cell, 2 runs: 5 s each on one H100.", "r²SCAN relaxation, in the large cell, 3 runs: 14 to 20 s each on one H100."]}